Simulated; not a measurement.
{"property": "adsorption energy", "adsorbate": "SiH3(NiPr2)", "adsorbate_name": "(diisopropylamino)silane", "adsorbate_formula": "C6H17NSi", "surface": "Ru(0001), with a full layer of H in fcc hollows", "series": ["Adsorption of the monoaminosilanes on Ru(0001), with a full layer of H in fcc hollows, changing the amino group", "Adsorption of SiH3(NiPr2) on Ru(0001), changing how the surface is ended"], "definition": "The energy of the slab with one adsorbate, less those of the relaxed clean slab and the free adsorbate, so that a negative one means binding. It has no zero-point, thermal or spin–orbit term.", "method": "Plane-wave PAW DFT, with a dipole correction and Gaussian smearing of 0.2 eV, extrapolated to none. r²SCAN+rVV10 relaxed the slabs at a cutoff of 570 eV with a shifted 2×2 mesh, and their energies are single points with a shifted 3×3 mesh. rev-vdW-DF2 and vdW-DF2 each relaxed the lowest structure and its references again, with no search of its own (so a looser form may be lower in it) and with the slab scaled to its own lattice, at 510 eV (570 for vdW-DF2). The free adsorbate is in a box, at Γ with 0.01 eV of smearing, relaxed from a conformer that the learned potential OrbMol chose. The DFT code's cutoffs are the middle of a smooth edge, and its single points have its search for lower electronic states. The slab's runs have no spin.", "slab": "The slab was cut from the bulk crystal, with 4 atomic layers. The lowest 2 are held at the bulk's places. Its cell has 64 Ru and 16 H, and one adsorbate on one side, which is 0.99 per nm².", "search": "The learned potential PET-MAD with D3 and another learned potential proposed poses from 240 starts and 48 further moves. DFT took a few steps in 10 trials, and went on to relax 4. The search was for the whole molecule, and didn't look for its reactions, whose products may lie much lower. Starts were put in contact, so a barrier may lie between the gas and a structure here.", "known_errors": "This sort of face wasn't checked against measurements. On others r²SCAN+rVV10 mostly bound small adsorbates too strongly, with mean errors of 23% for atoms, radicals and CO on bare metals, 31% for other molecules there and 41% on bare conducting compounds. Against the RPA on its own structures, on Cu, Ru, Mo and TiN, r²SCAN+rVV10 bound molecules more strongly by 0.42 eV on average (44%, in 38 cases), and atoms and radicals by 0.45 eV (12%, in 17). rev-vdW-DF2 did so by 21% and 13%. In 70 random cases, two searches that were at least as thorough as this one differed by over 0.05 eV in five (by up to 1.2 eV, or about 50%), and in a sixth only one of them found a minimum with the molecule whole. So a lower structure is missed in a few per cent or more. In 25 cases, 1.3 to 2 times the area moved the energy by 0.02 eV on average (1%), and 0.19 at most. On ten metallic faces two more held layers moved CO's and O's energies by 0.06 eV on average (2%), and by 0.13 at most.", "adsorption_energy_eV": {"r²SCAN+rVV10": -0.65, "rev-vdW-DF2": -0.56, "vdW-DF2": -0.51}, "agreement": "The 3 functionals agree on the sign. They span 0.14 eV, or 22% of r²SCAN+rVV10's value.", "log10_of_the_desorption_rate_per_s": {"about": "Only an estimate, which takes the binding energy for the barrier. Its prefactor of 1e16 per second is assumed, and could be off by two or three powers of ten. Each 0.1 eV of error in the energy is about another, and r²SCAN+rVV10 mostly binds too strongly, so the true rate is probably higher, and may lie outside the range. A reaction may come first.", "150 °C": {"r²SCAN+rVV10": 8, "range_over_the_functionals": [8, 10]}, "300 °C": {"r²SCAN+rVV10": 10, "range_over_the_functionals": [10, 12]}}, "in_r²SCAN+rVV10": {"geometry": {"about": "A bond here is a distance within 0.4 Å of the sum of two covalent radii, or 0.3 Å with H.", "binding": "No atom of it is within bonding distance of the surface, and it has no ordinary hydrogen bond.", "pair_that_comes_nearest_to_a_bond_ang": {"adsorbate H to surface Ru": 2.72}, "height_of_its_lowest_C_over_the_outermost_Ru_ang": 3.78, "its_most_changed_bonds_free_and_adsorbed_ang": {"Si–N": [[1.715, 1.726]]}, "largest_move_in_the_slab_but_for_H_ang": {"Ru": 0.0}, "shortest_distance_to_its_periodic_images_ang": 4.45}, "parts_of_the_energy_eV": {"straining_the_slab": 0.0, "straining_the_adsorbate": 0.04, "between_its_periodic_images_without_the_slab": -0.01, "joining_the_two_in_those_shapes": -0.68}, "rVV10's_term_within_the_whole_eV": -0.55, "bader_charges_e": {"net_on_the_adsorbate's_atoms": 0.03}, "dipole_of_the_free_adsorbate_debye": 1.41, "work_function_clean_and_covered_eV": [5.08, 5.06], "d_band_centre_of_the_clean_site_from_the_fermi_level_eV": {"Ru": -1.82}, "other_relaxed_structures": [{"binding": "1 of its H is bonded to 1 Ru of the surface.", "closest_bonds": ["adsorbate H (which had bonds to 1 Si) to surface Ru (which had 3 H among its neighbours), 2.00 Å"], "energy_from_the_same_zero_eV": -0.56}], "structure": {"about": "In Å, from the slab's nearest atom, with z along the outward normal.", "cell_ang": [[10.788, 0.0, 0.0], [-5.394, 9.343, 0.0], [0.0, 0.0, 28.0]], "adsorbate": ["Si 0.11 0.67 5.11", "H -0.44 -0.72 5.09", "H -0.90 1.56 5.73", "H 1.32 0.64 5.98", "C 1.91 -0.66 3.06", "C 1.58 0.79 2.75", "C 2.82 1.68 2.88", "N 0.45 1.28 3.53", "C -0.24 2.46 2.98", "C -1.74 2.22 2.85", "C 0.04 3.76 3.74", "H 2.28 -0.78 4.09", "H 1.04 -1.30 2.92", "H 2.71 -1.00 2.40", "H 1.26 0.82 1.69", "H 3.14 1.73 3.92", "H 2.61 2.70 2.54", "H 3.64 1.29 2.27", "H 0.16 2.58 1.96", "H -2.21 2.11 3.84", "H -1.94 1.31 2.28", "H -2.22 3.06 2.34", "H 1.11 3.93 3.83", "H -0.40 4.61 3.22", "H -0.39 3.72 4.74"], "nearest_atoms_of_the_slab": ["H 0.00 0.00 0.00", "H 1.38 2.37 -0.02", "H 2.74 0.00 -0.01", "H -1.32 2.34 -0.02", "H 4.07 2.35 0.00", "H -2.68 0.01 0.00", "Ru 1.37 0.79 -1.03", "H 0.02 4.68 0.01", "H -2.67 4.69 0.01", "H -4.02 2.35 0.01", "H 1.37 -2.32 0.01", "Ru 0.02 3.13 -1.03", "H 4.07 -2.33 0.01", "H 5.42 0.01 0.01", "H 2.72 4.68 0.01", "Ru 4.07 0.79 -1.03", "Ru -1.33 0.79 -1.04", "Ru -2.68 3.13 -1.03", "Ru 2.72 -1.54 -1.03", "Ru 2.72 3.13 -1.03", "Ru 0.02 -1.54 -1.03", "H -1.32 -2.33 0.01"]}}, "as_the_other_functionals_relaxed_it": {"rev-vdW-DF2": {"lattice_longer_by_percent": 0.5, "distance_from_its_H_to_Ru_ang": 2.81}, "vdW-DF2": {"lattice_longer_by_percent": 3.6, "distance_from_its_H_to_Ru_ang": 3.04}}, "orbital_levels_from_the_vacuum_eV": {"about": "An empty level within 1.2 eV of the vacuum is left out.", "r²SCAN+rVV10": {"free_adsorbate": {"highest_filled": -5.15}}}, "runs_below": "They are those on the slab with its adsorbate, and any that ran out of memory. The references' had like inputs, and are left out with their warnings. The first steps were stopped after six on purpose, which the DFT code can call a failure.", "run_times": ["relaxations with a learned potential, and not DFT (105 atoms): 24 s on one shared H100.", "search for poses with the learned potential PET-MAD-S 1.6.0 and D3 (105 atoms): 1,252 s on 16 vCPUs (AMD EPYC).", "r²SCAN+rVV10 first steps from several poses in the DFT code, 3 runs (105 atoms): 465 to 891 s each on 8 vCPUs (AMD EPYC).", "r²SCAN+rVV10 relaxation, 3 runs (105 atoms): 107 to 866 s each on 8 vCPUs (AMD EPYC, Intel Xeon).", "r²SCAN+rVV10 single point, 4 runs (105 atoms): 413 to 680 s each on 8 vCPUs (AMD EPYC, Intel Xeon).", "rev-vdW-DF2 relaxation (105 atoms): 380 s on 8 vCPUs (AMD EPYC).", "rev-vdW-DF2 single point (105 atoms): 346 s on 8 vCPUs (Intel Xeon).", "vdW-DF2 relaxation (105 atoms): 183 s on 8 vCPUs (AMD EPYC).", "vdW-DF2 single point (105 atoms): 115 s on 8 vCPUs (AMD EPYC)."]}